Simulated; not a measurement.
{"formula": "PtSnO4", "space_group": "I4_1md", "property": "Raman spectrum", "method": {"name": "harmonic modes at Γ, from force constants, Born charges and Raman tensors by perturbation theory in r²SCAN, with Placzek's formula for a powder's areas at 532 nm and 300 K, off resonance", "program": "The DFT code, with our own scripts for the modes, their symmetries and their areas", "known_error": "In our tests on 40 insulators, half of 110 measured Raman lines were met within 1.4%, and nine in ten within 7%; the line of largest area was the one that is measured strongest in 8 of 10 crystals (whose spectra we took from memory), and no efficiency was set against a measured one."}, "notes": ["Strongest means of largest area. Widths aren't calculated, and a narrow line may stand taller.", "Only a few kinds of bond are examined in naming a mode's motion, so it may also stretch others.", "Polar modes are given at their transverse frequencies, with only the Raman area that is scattered within about 15 cm⁻¹ of those. Their longitudinal and oblique waves scatter at other frequencies, and are left out of the lines, the total and the shares.", "Stability away from Γ wasn't calculated.", "The values leave out spin–orbit coupling.", "The remaining notes are on the crystal's structure and ground state.", "In our tests on compounds of Rh, Ir, Pd, Pt or Au with oxygen or a halogen, the gap in r²SCAN was typically 30 to 50% narrower than HSE06's, which may itself be too wide."], "caution": "Some of these results are doubtful; see the notes after them.", "values": {"lines_allowed_by_symmetry": 22, "strongest_line_cm-1": 703, "strongest_line_percent_of_area": 22, "strongest_line_efficiency_1e-9_per_cm_per_sr": 500, "total_efficiency_1e-9_per_cm_per_sr": 2200, "lines": [{"frequency_cm-1": 49, "symmetry": "B2", "area_percent_of_strongest": null, "kinetic_energy_and_motion": "O 100%"}, {"frequency_cm-1": 118, "symmetry": "E", "area_percent_of_strongest": 28, "kinetic_energy_and_motion": "Sn 47%, Pt 30%, O 24%"}, {"frequency_cm-1": 165, "symmetry": "B1", "area_percent_of_strongest": "<1", "kinetic_energy_and_motion": "Pt 51%, Sn 43%"}, {"frequency_cm-1": 187, "symmetry": "E", "area_percent_of_strongest": 10, "kinetic_energy_and_motion": "Pt 54%, Sn 36%"}, {"frequency_cm-1": 214, "symmetry": "B2", "area_percent_of_strongest": 42, "kinetic_energy_and_motion": "O 100%"}, {"frequency_cm-1": 236, "symmetry": "E", "area_percent_of_strongest": 23, "kinetic_energy_and_motion": "O 50%, Sn 46%"}, {"frequency_cm-1": 256, "symmetry": "E", "area_percent_of_strongest": 10, "kinetic_energy_and_motion": "O 70%, Pt 24%"}, {"frequency_cm-1": 279, "symmetry": "E", "area_percent_of_strongest": 2, "kinetic_energy_and_motion": "O 45%, Sn 28%, Pt 27%"}, {"frequency_cm-1": 284, "symmetry": "A1", "area_percent_of_strongest": 4, "kinetic_energy_and_motion": "Sn 63%, Pt 34%"}, {"frequency_cm-1": 284, "symmetry": "B1", "area_percent_of_strongest": 14, "kinetic_energy_and_motion": "Sn 54%, Pt 43%"}, {"frequency_cm-1": 550, "symmetry": "E", "area_percent_of_strongest": 6, "kinetic_energy_and_motion": "O 99%; stretches Sn–O"}, {"frequency_cm-1": 568, "symmetry": "E", "area_percent_of_strongest": 7, "kinetic_energy_and_motion": "O 95%; stretches Pt–O"}, {"frequency_cm-1": 576, "symmetry": "A1", "area_percent_of_strongest": 16, "kinetic_energy_and_motion": "O 91%; stretches Sn–O and Pt–O"}, {"frequency_cm-1": 598, "symmetry": "B1", "area_percent_of_strongest": 15, "kinetic_energy_and_motion": "O 94%; stretches Pt–O"}, {"frequency_cm-1": 605, "symmetry": "A1", "area_percent_of_strongest": 18, "kinetic_energy_and_motion": "O 91%; stretches Pt–O"}, {"frequency_cm-1": 614, "symmetry": "B1", "area_percent_of_strongest": 16, "kinetic_energy_and_motion": "O 99%; stretches Pt–O and Sn–O"}, {"frequency_cm-1": 615, "symmetry": "E", "area_percent_of_strongest": 69, "kinetic_energy_and_motion": "O 96%; stretches Pt–O"}, {"frequency_cm-1": 688, "symmetry": "E", "area_percent_of_strongest": 46, "kinetic_energy_and_motion": "O 93%; stretches Sn–O"}, {"frequency_cm-1": 703, "symmetry": "A1", "area_percent_of_strongest": 100, "kinetic_energy_and_motion": "O 100%; stretches Pt–O and Sn–O"}, {"frequency_cm-1": 741, "symmetry": "B1", "area_percent_of_strongest": 8, "kinetic_energy_and_motion": "O 99%; stretches Pt–O and Sn–O"}, {"frequency_cm-1": 751, "symmetry": "A1", "area_percent_of_strongest": 8, "kinetic_energy_and_motion": "O 98%; stretches Sn–O and Pt–O"}, {"frequency_cm-1": 787, "symmetry": "B1", "area_percent_of_strongest": 9, "kinetic_energy_and_motion": "O 99%; stretches Sn–O"}], "optical_modes_by_where_symmetry_allows_them": {"Raman": "6B1 + 2B2", "Raman and infrared": "5A1 + 9E", "neither Raman nor infrared": "2A2"}, "mean_electronic_permittivity": 6.49}, "structure": {"cell": {"a": 6.564, "c": 6.4}, "sites": [["Pt", "4a", 0, 0, 0], ["Sn", "4a", 0, 0, 0.4945], ["O", "8b", 0, 0.3073, 0.0001], ["O", "8b", 0, 0.309, 0.4929]], "relaxed_in": "r²SCAN", "starting_structure": "a calculated one, made by putting other elements into a structure from the Materials Project or the Crystallography Open Database and relaxing it with the learned potential PET-OMat"}, "ground_state": {"method": "r²SCAN", "program": "dft", "energy_above_hull_meV_per_atom": 18, "magnetic_order": "none"}, "notes_on_the_results": {"notes": ["Its lines under 50 cm⁻¹ aren't counted among the strongest, in the shares or in the efficiencies. They lie close to the laser's own line, and their areas go nearly as the inverse square of an unsure frequency. As calculated, and in percent of the strongest line above 50 cm⁻¹, the area is 16 at 49 cm⁻¹.", "The line at 615 cm⁻¹ is 69% as strong as the strongest, so the calculation's error could make them change places.", "In the vibration at 703 cm⁻¹, with the largest move of an atom taken as 0.1 Å, the first-order changes of length include −0.08 to +0.08 Å for Pt–O (2.00 to 2.04 Å long, and changing most at 2.02) and −0.05 to +0.10 Å for Sn–O (2.03 to 2.07 Å long, and changing most at 2.03).", "For the three strongest lines above 50 cm⁻¹, the sites with at least 15% of the kinetic energy are: O2 (61%) and O1 (39%) in the A1 line at 703 cm⁻¹; O1 (49%) and O2 (47%) in the E line at 615 cm⁻¹; O2 (87%) in the E line at 688 cm⁻¹. An element's sites are numbered in the structure's order.", "With a least direct gap of only 1.29 eV in r²SCAN, the Raman strengths are rough, and in our test a gap of 1.2 eV gave ZnO the wrong strongest line. They grow fast as a gap narrows, so any error in the gap shows in them, and a laser of 2.33 eV that is near the real gap, or above it, gives other strengths, by resonance."]}, "run_times": {"this_property": ["r²SCAN DFPT Γ-point phonons, permittivity and Born charges with their ground state (12 atoms, 192 k-points, further k-points of its own for the field's response): 52 s on 16 vCPUs (AMD EPYC).", "r²SCAN DFPT Raman tensors and χ⁽²⁾ with their ground state (12 atoms, 4×4×4 k-mesh, further k-points of its own for the field's response): 1.7 min on 16 vCPUs (AMD EPYC).", "Together these used 42 vCPU-minutes."]}}